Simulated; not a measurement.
{"formula": "RbNa4Cu3F12", "space_group": "Im-3", "property": "band gap", "method": {"name": "HSE06, without phonons or spin–orbit coupling", "program": "dft", "known_error": "In our tests HSE06 and r²SCAN disagreed on which magnets are half-metals, as on Co₂MnSi and Co₂FeSi, and we have no test of one spin's gap against measurement."}, "notes": ["HSE06 exaggerates a metal's splitting of the spins, and can make a half-metal of one that really has no such gap, or no moments.", "The calculation keeps the crystal's symmetry, so it could miss a gap that needs orbitals or charges to order, or atoms to pair.", "The remaining notes are on the crystal's structure and ground state.", "Without a U, r²SCAN can turn an insulating oxide or halide with moments into a metal.", "r²SCAN can give a metal moments that are too large, or that the real one lacks, and can choose the wrong order."], "caution": "The crystal's structure or ground state is in some doubt; see the notes after the results.", "structure": {"cell": {"a": 8.071}, "sites": [["Rb", "2a", 0, 0, 0], ["Na", "8c", 0.25, 0.25, 0.25], ["Cu", "6b", 0, 0.5, 0.5], ["F", "24g", 0, 0.1585, 0.3362]], "relaxed_in": "r²SCAN", "starting_structure": "a calculated one from the Alexandria database"}, "values": {"band_gap_eV": 0.0, "gap_of_one_spin_eV": 5.74, "sizes_of_the_largest_moments_within_atomic_spheres_μB": {"Cu": 0.61}}, "ground_state": {"method": "r²SCAN", "program": "dft", "energy_above_hull_meV_per_atom": 45, "band_gap_eV": 0.0, "magnetic_order": "ferromagnetic", "kind_of_order_is_decided_in_this_method": false}, "notes_on_the_results": {"notes": ["It is a half-metal in HSE06: the minority spin has a gap of 5.74 eV, with the Fermi level about 1.7 eV above the gap's lower edge.", "In r²SCAN it is a half-metal too.", "The remaining notes are on the crystal's structure and ground state.", "The magnetic order is undecided, since the lowest states are too close to rank with confidence.", "The ground state's Fermi level lies less than 0.1 eV above a gap of about 0.8 eV, with 2 electrons between them for every 20 atoms, and less than 0.1 eV below a gap of about 1.7 eV, with 1 hole between them for every 20 atoms. A functional without exact exchange, or a high symmetry, can spread out a carrier that the real crystal traps."]}, "run_times": {"this_property": ["HSE06 single point with band energies, 2 runs (20 atoms, 4×4×4 k-mesh, bands at 2 k-points, spin-polarised): 1.9 to 2.3 min each on 16 vCPUs (Intel Xeon).", "PBEsol+U single point, 2 runs (20 atoms, 3×3×3 k-mesh, spin-polarised): 4 to 10 s each on 4 vCPUs.", "PBEsol+U search for the lowest filling of the orbitals (20 atoms, 3×3×3 k-mesh, spin-polarised, light settings): 62 s on 4 vCPUs (Intel Xeon).", "Together these used 72 vCPU-minutes."]}}